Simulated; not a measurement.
{"formula": "Lu2Cu2O5", "space_group": "Pna2_1", "property": "relaxed structure and formation energy", "method": {"name": "r²SCAN", "program": "dft", "known_error": "On oxides and halides in our tests, it missed measured formation enthalpies by 0.07 eV per atom and volumes by 1% on average. Its competing phases and elements may have used one too. Put on one zero, their energies agreed within 0.13 meV per atom in nine of ten, but about one magnetic run in fifty ended in another state."}, "notes": ["The hull is built from a list of measured and predicted phases of these elements, in the same method. Most of those were relaxed by a learned potential and then loosely by DFT, which in a few left the potential's cell as it was.", "In our tests the cohesive energies of 22 transition metals missed by 0.4 eV per atom on average, and a compound carries its elements' errors in proportion.", "A label such as Lu1 counts that element's sites, in the structure's order.", "The formation energy is relative to hcp Lu (ferromagnetic in r²SCAN, unlike the real metal; the moments lower that metal by about 25 meV per Lu atom), fcc Cu and O₂ molecules.", "Our list of phases has no other structure of this formula, so none was compared.", "r²SCAN can choose the wrong magnetic order, or give one to a crystal that really has none."], "caution": "Some of these results are doubtful; see the notes after them.", "structure": {"cell": {"a": 10.689, "b": 3.404, "c": 12.34}, "sites": [["Lu", "4a", 0.0423, 0.2174, 0], ["Lu", "4a", 0.208, 0.2168, 0.3288], ["Cu", "4a", 0.0112, 0.3436, 0.7173], ["Cu", "4a", 0.2382, 0.1516, 0.612], ["O", "4a", 0.0712, 0.2806, 0.5665], ["O", "4a", 0.076, 0.724, 0.3572], ["O", "4a", 0.1248, 0.3255, 0.1645], ["O", "4a", 0.1782, 0.2139, 0.7633], ["O", "4a", 0.1743, 0.7193, 0.9723]], "relaxed_in": "r²SCAN", "before_relaxation": {"source": "a measured one from the Crystallography Open Database", "space_group": "Pna2_1", "cell": {"a": 10.698, "b": 3.405, "c": 12.35}, "sites": [["Lu", "4a", 0.0373, 0.2207, 0], ["Lu", "4a", 0.2056, 0.2213, 0.3301], ["Cu", "4a", 0.0036, 0.3376, 0.7193], ["Cu", "4a", 0.2382, 0.1541, 0.6177], ["O", "4a", 0.066, 0.248, 0.5601], ["O", "4a", 0.099, 0.711, 0.3531], ["O", "4a", 0.117, 0.328, 0.1571], ["O", "4a", 0.173, 0.229, 0.7631], ["O", "4a", 0.182, 0.749, 0.9741]]}}, "values": {"formation_energy_eV_per_atom": -2.454, "energy_above_hull_meV_per_atom": 33, "cohesive_energy_eV_per_atom": 5.86, "band_gap_eV": 1.47, "gap_is_direct": false, "least_direct_gap_eV": 1.49, "density_g_per_cm3": 8.24, "volume_Å3_per_atom": 12.47, "magnetic_order": "antiferromagnetic", "kind_of_order_is_decided_in_this_method": true, "net_moment_μB_per_formula_unit": 0.0, "dimensions_of_bonding": 3, "is_polar": true, "nearest_neighbours_Å": {"Cu–O": 1.92, "Lu–O": 2.17}, "neighbours": {"Lu1 and Lu2": "6 O at 2.17 to 2.26 Å [LuO₆ octahedron, angles 76 to 108°]", "Cu1 and Cu2": "5 O (4 at 1.92 to 1.99 and 1 at 2.78 to 2.80 Å)", "O1 and O4": "2 Cu at 1.92 to 1.99 Å (93° apart) and 2 Lu at 2.24 to 2.25 Å", "O2 and O5": "1 Cu at 1.98 Å and 3 Lu at 2.17 to 2.26 Å", "O3": "4 Cu (2 at 1.95, 1 at 2.78 and 1 at 2.80 Å, the nearest two 110° apart) and 2 Lu at 2.24 Å"}, "shortest_distances_of_other_pairs_Å": {"Cu–Cu": 2.83, "Lu–Cu": 3.1, "Lu–Lu": 3.4}, "lowest_mixture_of_other_formulas": [{"formula": "Lu2O3", "space_group": "Ia-3", "share_of_atoms": 0.556, "formation_energy_eV_per_atom": -3.86, "structure_is_from": "the Materials Project"}, {"formula": "CuO", "space_group": "C2/c", "share_of_atoms": 0.444, "formation_energy_eV_per_atom": -0.771, "structure_is_from": "the Materials Project"}], "energy_above_that_mixture_meV_per_atom": 33}, "measured": ["Measured at an unlisted temperature: a = 10.698 Å, b = 3.405 Å and c = 12.350 Å (Zeitschrift für Naturforschung B 32, 1123, 1977; COD 2002326). The relaxed volume is 0.2% smaller. In the measured cell, the relaxed fractional coordinates put every atom within 0.26 Å of its measured place.", "Measured: volume 12.50 Å³/atom (diffraction)."], "notes_on_the_results": {"notes": ["DFT reaches this structure both by itself and after a learned potential has taken the relaxation's first steps. No distortion of lower symmetry was looked for, except any that an order of spins or orbitals brings, so the crystal may be unstable against one.", "Through its 6 O, each Lu shares edges with 2 Lu and 4 Cu, and corners with 5 Lu (Lu–O–Lu 115 to 161°) and 3 Cu. Through its 5 O, each Cu shares edges with 4 Lu and 2 Cu, and corners with 3 Lu and 4 Cu (Cu–O–Cu 90 to 160°).", "The relaxed crystal is itself among the listed phases, one from the Materials Project, and the Materials Project or the COD lists a sample in its space group.", "The band gap is indirect, from the zone-boundary point k = (0, 0, 0.5) to a point near k = (0.44, 0, 0). The least direct gap lies at a point near k = (0.36, 0, 0.5). Here k is in the reciprocal axes of the conventional cell.", "Without a U, the gap in r²SCAN of a compound with moments on an open d shell can be several times too narrow."]}, "run_times": {"relaxation_and_ground_state": ["The learned potential PET-MAD, first guess at the structure, which DFT may not use (36 atoms): 11 s on 4 vCPUs (AMD EPYC).", "r²SCAN single point, 3 runs (36 atoms, 24 k-points): from 31 s (light settings) to 2.9 min (spin-polarised) on 4 vCPUs, summing to 4.6 min.", "r²SCAN single point, 49 runs (spin-polarised): from 20 s (36 atoms, 24 k-points, light settings) to 83 s (36 atoms, 108 k-points) on 16 vCPUs, summing to 24 min.", "r²SCAN relaxation, 2 runs (36 atoms, spin-polarised, 5 steps): 84 s (12 k-points) and 2.6 min (24 k-points) on 4 vCPUs.", "r²SCAN single point with band energies, 3 runs (36 atoms, 108 k-points, spin-polarised): from 88 s (bands at 20 k-points) to 2.5 min (bands at 58 k-points) on 16 vCPUs (AMD EPYC), summing to 6.2 min.", "Together these used 8.7 vCPU-hours."]}}